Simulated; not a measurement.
{"formula": "K9Fe2S7", "space_group": "P2_13", "property": "orbital make-up of the electronic states", "method": {"name": "r²SCAN+rVV10, with Löwdin's projections of the states", "program": "our DFT code", "known_error": "In our tests on 61 crystals, our DFT code and VASP agreed within 0.05 eV on a centre and 1 point on a share nine times in ten, but another choice of orbitals often changes a share by 10 to 60% of itself, and typically moves a centre by 0.1 eV, or by 0.3 for an early metal's d and 0.7 for a metal's p."}, "notes": ["Our DFT code projects the states on free atoms' orbitals, made orthogonal by Löwdin's method, and our own script averages over energy, so counts and shares are approximate.", "A shell's centre is the mean energy of the middle 80% of its filled states, over all its element's atoms, and its marks are the means around their 10% and 90% points. Its count includes its share of the bonds, so a formally empty shell has one too.", "Energies are from the valence-band top, and states are counted down to −12 eV, or −17 for K 3p and S 3p. A shell may have gaps between its marks, so its centre is a mean and needn't be a level. Weight in a distant band can pull a mark far out, and the centre too.", "The shares of the highest filled and the lowest empty state are means over any states that are degenerate with them. Those within 0.3 eV can differ, since a flatter band nearby can outweigh that state.", "The rest of the states lies in shells that aren't named, such as most elements' outer s, or in no orbital, as between the atoms. Most metals' empty p shells aren't projected on, so their neighbours' counts and shares take in part of that weight.", "The remaining notes are on the crystal's structure and ground state.", "Without a U, the gap in r²SCAN+rVV10 of a compound with moments on an open d shell can be several times too narrow.", "r²SCAN+rVV10 can choose the wrong magnetic order, or give one to a crystal that really has none."], "structure": {"cell": {"a": 12.547}, "sites": [["K", "4a", 0.0099, 0.0099, 0.0099], ["K", "4a", 0.1917, 0.1917, 0.1917], ["K", "4a", 0.8331, 0.8331, 0.8331], ["K", "12b", 0.0437, 0.7925, 0.5724], ["K", "12b", 0.0508, 0.7491, 0.0825], ["Fe", "4a", 0.3502, 0.3502, 0.3502], ["Fe", "4a", 0.6785, 0.6785, 0.6785], ["S", "4a", 0.4581, 0.4581, 0.4581], ["S", "12b", 0.0599, 0.6893, 0.3253], ["S", "12b", 0.0827, 0.819, 0.8366]], "relaxed_in": "r²SCAN+rVV10", "starting_structure": "a calculated one from the Materials Project"}, "values": {"filled_shells": {"K 3p": {"electrons_per_atom": 6.0, "centre_eV": -13.88, "lower_mark_eV": -14.2, "upper_mark_eV": -13.6}, "Fe 3d": {"electrons_per_atom": 6.3, "centre_eV": -3.26, "lower_mark_eV": -4.7, "upper_mark_eV": -0.5}, "S 3p": {"electrons_per_atom": 5.2, "centre_eV": -1.85, "lower_mark_eV": -3.3, "upper_mark_eV": -0.8}}, "shares_within_0.3_eV_of_the_valence_band_top_percent": {"Fe 3d": 69, "S 3p": 17, "the rest": 14}, "shares_within_0.3_eV_of_the_conduction_band_bottom_percent": {"Fe 3d": 71, "S 3p": 20, "the rest": 9}, "shares_of_the_highest_filled_state_percent": {"Fe 3d": 82, "S 3p": 2, "the rest": 16}, "shares_of_the_lowest_empty_state_percent": {"Fe 3d": 81, "S 3p": 12, "the rest": 7}}, "ground_state": {"method": "r²SCAN+rVV10", "program": "our DFT code", "energy_above_hull_meV_per_atom": 0, "magnetic_order": "antiferromagnetic"}, "notes_on_the_results": {"notes": ["The highest energy at which K 3p holds most of the states is −13.54 eV, and the next band begins 1.35 eV above that."]}, "run_times": {"this_property": ["Our DFT code, r²SCAN+rVV10 single point with density of states (72 atoms, 3×3×3 k-mesh, 5×5×5 k-mesh for the density of states, spin-polarised): 40 min on 16 vCPUs (AMD EPYC)."]}}